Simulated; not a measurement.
{"formula": "LaCuHf2N4", "space_group": "Cmcm", "property": "point defect", "of": {"defect": "Hf on Cu's site"}, "method": {"name": "HSE06 supercell at one k-point, with the atoms held where r²SCAN left them after a search in PBEsol, and corrected for its size", "program": "VASP 6.6.1, with our DFT code for the band gap and the permittivities, and pydefect 0.10.1 for the correction"}, "notes": ["Each charge's spin was chosen at a k-point that splits degenerate levels, and in PBEsol unless another came close there, so a higher one may be the true one. Only the nearest neighbours are listed, so longer bonds may be left out.", "A shallow level's depth isn't the hybrid's own, since the model takes its mass and permittivity from the study in r²SCAN."], "caution": "Some of these results are doubtful; see the notes after them.", "structure": {"cell": {"a": 3.302, "b": 10.955, "c": 11.208}, "sites": [["La", "4c", 0, 0.1028, 0.25], ["Cu", "4c", 0, 0.8375, 0.25], ["Hf", "8f", 0, 0.3657, 0.0556], ["N", "4a", 0, 0, 0], ["N", "4c", 0, 0.4417, 0.25], ["N", "8f", 0, 0.2634, 0.6051]], "relaxed_in": "r²SCAN", "starting_structure": "a calculated one from the Alexandria database"}, "values": {"host_band_gap_eV": 1.01, "stable_charges": [3, 2, 1, 0], "further_charges_may_be_stable": true, "transition_levels": [{"charges": "+3/+2", "above_valence_band_eV": 0.97, "below_conduction_band_eV": 0.03, "kind": "shallow donor"}, {"charges": "+2/+1", "above_valence_band_eV": 0.99, "below_conduction_band_eV": 0.01, "kind": "shallow donor"}, {"charges": "+1/0", "above_valence_band_eV": 1.01, "below_conduction_band_eV": 0.0, "kind": "shallow donor"}]}, "ground_state": {"method": "r²SCAN", "program": "our DFT code", "energy_above_hull_meV_per_atom": 38, "magnetic_order": "none"}, "notes_on_the_results": {"notes": ["Charges from +3 to +1 were calculated, in a supercell of 80 atoms whose images lie 9.9 Å apart. There, at one mean-value k-point, away from Γ, VASP relaxed ten defect structures with PBEsol, and then, with r²SCAN, the best at each charge that the defect held. A relaxation stops, often at its first step in the second functional, once it is predicted to gain under 4 meV more in the first or 8 meV in the second, and that gain is counted. One that runs out of steps may have up to 50 meV left. The size correction (after Kumagai and Oba) uses a static permittivity of 37 to 90 by axis, from our DFT code's perturbation theory with r²SCAN. That functional gives this crystal a direct gap of only 0.50 eV, so the permittivity is a rough one, from a coarse k-mesh that avoids the points of high symmetry.", "VASP then ran HSE06 on two of the defect's structures and on the perfect cell, with the atoms held. Those are the states that were stable in r²SCAN or might become so, with any other spin that lay lowest in PBEsol but that neither of the two could hold, and the hybrid hasn't tested any other charge. The valence-band top is the perfect cell's highest level, moved by r²SCAN's step from its k-point to the true top, and the gap of 1.0 eV is HSE06's by our DFT code. These values leave out spin–orbit coupling, which hardly changes the ground state's gap.", "As the Fermi level rises through the gap, the defect's charge goes from +3 to +2, then +1, then 0. (+3/+2) is shallow: no deeper state of its electron was found, and a hydrogen-like model with a calculated band mass of 0.78 free-electron masses binds it by roughly 0.033 eV. (+2/+1) is shallow: no deeper state of its electron was found, and a hydrogen-like model with a calculated band mass of 0.78 free-electron masses binds it by roughly 0.015 eV. (+1/0) is shallow: no supercell had that charge, and a hydrogen-like model with a calculated band mass of 0.78 free-electron masses binds it by under 0.01 eV. No negative state was found to be stable in the gap.", "Counting from the valence-band top, the study from r²SCAN's energies, in the same gap, has (+3/+2) shallow, about 0.033 eV from the conduction-band bottom by a hydrogen-like model; (+2/+1) shallow, about 0.015 eV from the conduction-band bottom by a hydrogen-like model; (+1/0) shallow, under 0.01 eV from the conduction-band bottom by a hydrogen-like model.", "At a charge of +3, it has 4 N at 1.99 Å, where Cu had 4 N at 1.96 to 2.01 Å.", "In HSE06 some of the charge is in a band at a charge of +2, so that state is left out.", "Where Hf has a partly filled d or f shell, its levels are less sure, since its structures and spins come from semilocal functionals, and a hybrid too can misplace such a shell. No run was made at a charge of 0, so a deeper state there isn't ruled out. No run was made at a negative charge, since the search stops where PBEsol shows no level of the defect's own for more electrons, so such a state isn't ruled out.", "These further numbers aren't settled. A state at a charge of +2 isn't counted, since some of the charge is in a band. If it is counted, then by HSE06's own states, at +3 and +2, (+3/+2) lies 0.02 eV below the conduction-band bottom. The energy of so spread an electron depends on the cell. At its one k-point, the perfect crystal's lowest empty level lies 0.38 eV above the conduction-band bottom, and the electron gains up to 0.13 eV by exchange with itself.", "The remaining notes are on the crystal's structure and ground state.", "In r²SCAN, a gap as narrow as this crystal's is often half the real one, or less."], "on_the_method": {"known_error": "This sort of defect wasn't checked systematically, but donors' levels deeper than 0.1 eV were 0.3 eV from measured ones on average, and anion vacancies' 0.5 eV."}}, "run_times": {"this_property": ["Our DFT code, r²SCAN single point (16 atoms, 48 k-points): 12 s on 4 vCPUs (AMD EPYC).", "Our DFT code, HSE06 single point with band energies (16 atoms, 96 k-points, bands at 2 k-points): 3.9 min on 16 vCPUs (AMD EPYC).", "Our DFT code, r²SCAN single point with band energies (16 atoms, 96 k-points, bands at 4 k-points): 17 s on 4 vCPUs (AMD EPYC).", "Our DFT code, r²SCAN DFPT permittivity and Born charges with their ground state (16 atoms, 40 k-points): 3.6 min on 16 vCPUs (AMD EPYC).", "Our DFT code, r²SCAN DFPT Γ-point phonons with their ground state (16 atoms, 40 k-points): 23 min on 16 vCPUs (AMD EPYC).", "pydefect, finite-size charge corrections, 13 runs: 2 to 4 s each on 4 vCPUs, summing to 32 s.", "Its runs, timed or not, include those on the perfect crystal, and the semilocal search for the defect's structures."]}}